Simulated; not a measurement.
{"formula": "EuPdP", "space_group": "P6_3/mmc", "property": "magnetic ordering temperature, exchange couplings and magnons", "method": {"name": "r²SCAN+U (U = 5.4 eV on Eu) linear response, with a classical Monte Carlo", "program": "The DFT code and UppASD 6.0.2"}, "notes": ["These values belong to the calculated collinear order, which may well not be the real one, and another order would have others.", "The spins are turned slightly, with all the electrons free to relax, and the energy is mapped on E = −Σ J e·e over pairs of unit vectors, so a positive J favours parallel spins.", "The model leaves out anisotropy, which can hold a collinear order against a small gain.", "The Curie–Weiss temperature is much rougher than an ordering temperature, and can have the wrong sign where couplings compete.", "A coupling's neighbours are the number of such pairs that an atom of its first site has, on average.", "The remaining notes are on the crystal's structure and ground state.", "r²SCAN puts Eu's filled 4f levels too high, which narrows the gap of a compound of divalent Eu or closes it, and its volume can be 5% too small. It also binds trivalent Eu too weakly, by about 0.6 eV for each Eu atom beyond its usual error, in our test against measurement.", "r²SCAN can choose the wrong magnetic order in a metal."], "caution": "Some of these results are doubtful; see the notes after them.", "structure": {"cell": {"a": 4.145, "c": 8.327}, "sites": [["Eu", "2a", 0, 0, 0], ["Pd", "2c", "1/3", "2/3", 0.25], ["P", "2d", "1/3", "2/3", 0.75]], "relaxed_in": "r²SCAN", "starting_structure": "a calculated one from the Materials Project"}, "values": {"curie_temperature_K": null, "mean_field_temperature_K": null, "curie_weiss_temperature_K": -7.7, "model_keeps_the_order": false, "magnon_bandwidth_meV": null, "mean_spins_with_what_they_induce_μB": {"Eu": 6.86}, "chief_couplings": [{"pair": "Eu–Eu", "distance_Å": 4.14, "neighbours": 6, "J_meV": 0.15}, {"pair": "Eu–Eu", "distance_Å": 4.16, "neighbours": 2, "J_meV": -1.12}, {"pair": "Eu–Eu", "distance_Å": 5.88, "neighbours": 12, "J_meV": -0.09}, {"pair": "Eu–Eu", "distance_Å": 7.18, "neighbours": 6, "J_meV": -0.48}, {"pair": "Eu–Eu", "distance_Å": 8.3, "neighbours": 18, "J_meV": 0.16}, {"pair": "Eu–Eu", "distance_Å": 10.97, "neighbours": 12, "J_meV": 0.05}]}, "ground_state": {"method": "r²SCAN", "program": "dft", "energy_above_hull_meV_per_atom": 0, "magnetic_order": "ferromagnetic", "kind_of_order_is_decided_in_this_method": false}, "notes_on_the_results": {"notes": ["Europium's couplings are weak, so they can be sensitive to the PAW data, to the U, and to the orbitals on which that acts, which here are orthogonalised pseudo-atomic ones.", "In this calculation it is a metal.", "All of one atom's couplings add up to: Eu −1.99 meV. The model fades them out between 12 and 24 Å, and each sum is of the faded ones, though the chief couplings are given whole.", "Cooled in UppASD, the model ends in a spiral with a period of about 6.6 Å, 3.5 meV per spin below this order. In that state the Eu–Eu pairs at 4.16 Å that are parallel in this order have a mean cosine of −1.00, and the Eu–Eu pairs at 7.18 Å that are parallel in this order have a mean cosine of −0.50.", "In a classical Monte Carlo (UppASD) the cooled state orders at 12 K, against 19 K in mean field. Since that state isn't the collinear order that was calculated, neither of its temperatures is given as a value. Couplings from small turns may not hold so far from the calculated order, so they suggest only that turning some spins would lower it.", "The response is on a k-mesh of 864 points, with a smearing of 0.1 eV.", "A metal's distant couplings converge slowly. In our test on 142 metals of up to 16 atoms, by the force theorem, a k-mesh 1.5 times as fine, with the couplings faded out by 36 Å, changed the mean-field temperature by a median 1%. It changed those stiffnesses and magnon speeds that we would give as values by a median 3%, and one in ten by over 14%, and it reversed the order's stability against small turns in 9 of the metals.", "The remaining notes are on the crystal's structure and ground state.", "Learned potentials relaxed some other structures of this formula and put them higher, and DFT didn't calculate them, so one may still be lower.", "The magnetic order is undecided, since the lowest states are too close to rank with confidence."]}, "run_times": {"this_property": ["r²SCAN+U single point (6 atoms, 196 k-points, spin-polarised, light settings): 9 s on 4 vCPUs (AMD EPYC).", "r²SCAN+U single point with exchange couplings (6 atoms, 864 k-points, spin-polarised): 21 min on 8 vCPUs (Intel Xeon).", "UppASD, classical Heisenberg Monte Carlo temperature scan with the model's ground state (2 spins and 934 couplings per cell, supercells of some thousands of spins): 6.6 min on 2 vCPUs (Intel Xeon).", "Together these used 3.0 vCPU-hours."]}}